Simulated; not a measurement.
{"material": "amorphous SiO₂/largely crystalline HfO₂ with an oxide layer of 75% P and 25% Ti", "family": "dipole layers between amorphous silica and largely crystalline hafnia", "design": {"dopant": "P", "codopant": "Ti", "share": 25}, "added_cations_1e14_per_cm2": {"P": 5.44, "Ti": 1.81}, "method": "Learned potentials made this structure. NEP89 quenched the two films, and PET-MAD relaxed them, and then, with every mass set to 25 u, melted the middle of the stack at 5000 K, held it at 3200 K for 4.5 ps, cooled it to 1400 K in 9 ps and then to 100 K, and relaxed it. r²SCAN at 500 eV (PAW, Γ point, dipole correction) then relaxed it for up to 12 steps, towards 0.12 eV/Å. Atoms tagged 0 stayed where the potentials put them, and those tagged 2 moved as one body. The undoped stacks' and crystalline oxides' values were calculated beforehand in the DFT code, with the same PAW files. A threshold shift is the vacuum step of a blank, which is the same stack with a layer of HfO₂, less this stack's. Each film's order is measured by the strongest Bragg peak of its outermost 12 cations, which is 1 in a perfect crystal. With only that many atoms, even a glass has a sizeable peak by chance. They are mostly atoms that are held during the melt, so either film can be less ordered nearer the layer. A cell counts only if a chain of bonds to oxygen joins the silica to the hafnia. By our own rule, a bond is within 1.25 times the sum of two covalent radii, or 3.1 Å for Ag, Cd, Hg, Tl, Pb, Bi and Po. This test wasn't applied to the blank's cells, or to those of the check against measurements. In trials with P alone, no chain of bonds joined the silica to the hafnia in 3 of 16 cells. The shift of such a cell is that of two separate faces with the oxide between them, and not of a bonded gate stack.", "check_against_measurements": "This method missed its check: for six elements, differences between mean shifts were 0.32 V off, where 0.25 was allowed and predicting no change gives 0.44. That supports a large change's direction, and not its size. The other quantities are unchecked. No measured shift was compared for P. Measured with Ti alone, in other stacks: about +0.25 V for 1 nm of its oxide (Maeng et al., Applied Physics Letters 96, 082905, 2010).", "limits": "There is no silicon channel, gate metal or fixed charge, and the layer was put at the interface by hand. The potentials have no explicit long-range electrostatics. PET-MAD's energies favour large dipoles more than r²SCAN's do, so it probably exaggerates differences between layers. The slab's free faces can set its gap. The melt's height is fixed by an assumed volume for each oxide, which the added thickness mostly repeats.", "zero_of_the_shifts": "The blank only adds HfO₂ to HfO₂, which should shift nothing, yet its vacuum step lies 0.26 ± 0.05 V from that of the stack with no layer, for an unknown cause. So the zero of these shifts is unsure by about that much, and those from the blank were mostly more negative than the measured ones.", "threshold_shift_of_all_cells_V": {"mean": -0.419, "standard_error": 0.09, "cells": 112, "mean_from_the_stack_with_no_layer": -0.178}, "r2SCAN": {"vacuum_step_hafnia_less_silica_eV": -1.079, "slab_gap_eV": 2.92, "highest_filled_state_shares": {"Si": 0.0, "O": 0.96, "Hf": 0.04, "P": 0.0, "Ti": 0.0}, "lowest_empty_state_shares": {"Si": 0.0, "O": 0.18, "Hf": 0.0, "P": 0.02, "Ti": 0.79}, "threshold_shift_V": 0.458, "largest_force_left_eV_per_angstrom": 0.106, "dopants": {"P": {"effective_coordination_number": 3.9, "oxygen_bond_angstrom": 1.534, "share_of_its_oxygens_on_Si": 0.1, "share_of_its_oxygens_on_Hf": 0.57}, "Ti": {"effective_coordination_number": 4.15, "oxygen_bond_angstrom": 1.86, "share_of_its_oxygens_on_Si": 0.33, "share_of_its_oxygens_on_Hf": 0.33}}, "strongest_Bragg_peak_of_the_outermost": {"Hf": 1.0, "Si": 0.54}, "fewest_bonds_to_cut_to_part_the_films": 6, "Si_O_Si_bridges": 45, "oxygens_on_one_Si": 6, "O_O_bonds": 0}, "structure_from_the_learned_potentials": {"cell_angstrom": [10.5, 10.5, 30.0], "elements": "Si O O Si Si O O O O Si O O O Si O Si O Si O O O O Si O Si Si Si Si O O Si O O O Si Si Si Si O O O O Si O O O Si O O O O O O O O Si O O O O O O O O O Si O Si O Si O Si O O O Hf O O Hf O Hf Hf Hf O O Hf Hf O Hf O O O Hf O Hf O O O O O Hf Hf O O Hf O Hf O O O O O O Hf Hf O O Hf O O O O O Hf O Hf O O O Hf O Hf O O O Hf Hf O O Hf O O O O P O O O O P O P O Ti O P O P O O Ti O O O P O O O O O O", "tags": "011110101110101011011100011100110011010010000101001111111101111000100001212211212121211222211211112122212211112111122122121122222212211212112121111111111111111111111111111", "positions_angstrom": [[6.169, 8.598, 8.416], [7.771, 2.005, 11.699], [9.98, 3.236, 9.566], [7.98, 0.503, 11.142], [7.657, 3.569, 12.092], [3.147, 6.063, 6.657], [4.324, 5.895, 12.672], [7.966, 6.501, 5.914], [5.487, 8.179, 9.84], [8.172, 8.311, 12.27], [8.498, 9.394, 18.632], [3.481, 0.656, 8.077], [8.817, 4.494, 11.504], [1.668, 5.991, 7.347], [8.804, 7.652, 13.622], [1.436, 3.488, 6.048], [1.967, 10.025, 13.049], [2.554, 1.034, 13.179], [7.749, 8.847, 8.608], [10.252, 3.956, 14.415], [4.908, 1.492, 10.033], [1.926, 7.953, 11.153], [9.06, 3.06, 6.394], [9.16, 4.525, 7.038], [2.323, 1.757, 8.265], [10.235, 4.29, 10.778], [4.926, 4.429, 12.386], [1.009, 7.194, 10.06], [2.502, 4.258, 5.035], [5.231, 5.897, 5.257], [8.91, 7.925, 9.318], [6.318, 4.333, 11.593], [0.892, 1.212, 8.786], [1.892, 6.64, 8.827], [5.639, 8.975, 11.264], [1.061, 3.681, 13.418], [6.396, 6.218, 6.401], [2.672, 8.697, 12.383], [6.425, 4.864, 7.338], [9.197, 1.808, 7.427], [8.682, 9.875, 12.106], [5.918, 7.503, 7.257], [6.14, 3.351, 6.761], [2.119, 2.193, 6.712], [5.834, 2.175, 7.831], [2.792, 2.843, 9.352], [3.899, 4.96, 5.684], [4.16, 9.174, 11.899], [10.445, 3.09, 5.453], [4.702, 3.563, 6.012], [2.639, 7.622, 13.59], [2.915, 1.38, 11.658], [0.311, 5.797, 10.566], [0.686, 3.547, 11.864], [3.881, 3.715, 11.416], [3.667, 2.353, 10.623], [1.993, 4.975, 13.61], [8.931, 0.739, 9.824], [7.493, 2.953, 5.879], [3.737, 5.957, 15.255], [8.424, 7.548, 10.836], [10.458, 8.368, 9.602], [9.552, 1.589, 15.037], [9.209, 6.753, 8.245], [0.376, 6.528, 6.427], [5.028, 0.92, 8.495], [6.528, 10.301, 10.865], [9.854, 1.72, 8.91], [5.696, 10.062, 7.995], [9.309, 6.097, 6.797], [1.32, 4.409, 7.408], [3.154, 6.107, 13.796], [7.398, 10.145, 23.147], [10.145, 10.315, 17.123], [2.145, 2.409, 24.913], [5.649, 3.781, 23.438], [8.262, 3.529, 16.079], [1.992, 9.653, 16.888], [3.9, 6.364, 24.54], [4.097, 7.553, 17.287], [2.148, 3.779, 23.44], [5.136, 7.506, 19.382], [9.148, 9.031, 23.44], [2.052, 9.228, 21.384], [5.651, 5.219, 24.964], [7.52, 9.677, 20.429], [0.376, 4.906, 20.835], [7.397, 7.619, 22.956], [0.4, 6.366, 24.54], [0.395, 7.618, 22.956], [9.148, 7.66, 24.913], [5.394, 6.293, 21.027], [3.982, 9.446, 17.344], [5.65, 10.469, 24.963], [3.968, 4.759, 20.751], [6.73, 3.079, 18.553], [9.153, 3.724, 21.337], [2.498, 1.217, 20.174], [2.145, 7.659, 24.915], [0.06, 3.257, 16.725], [2.147, 9.03, 23.442], [7.4, 6.366, 24.539], [3.893, 7.618, 22.957], [6.007, 6.21, 17.989], [0.398, 1.116, 24.538], [0.398, 10.143, 23.15], [4.2, 5.542, 17.079], [5.629, 9.218, 21.285], [3.779, 1.088, 17.974], [9.541, 6.482, 20.991], [0.394, 2.367, 22.954], [0.408, 4.401, 18.846], [3.775, 5.875, 19.139], [7.377, 4.858, 17.59], [7.521, 6.272, 21.123], [9.148, 10.469, 24.964], [3.892, 2.367, 22.954], [7.406, 3.008, 20.546], [0.4, 4.895, 23.15], [2.149, 10.468, 24.964], [2.155, 4.019, 21.331], [5.646, 2.41, 24.909], [1.567, 6.468, 20.638], [3.852, 10.287, 20.914], [2.151, 5.218, 24.965], [3.899, 1.116, 24.538], [9.146, 2.41, 24.909], [3.899, 4.894, 23.15], [5.646, 7.66, 24.912], [9.149, 3.781, 23.438], [7.686, 1.114, 19.961], [7.399, 1.117, 24.536], [3.898, 10.143, 23.15], [3.67, 9.001, 19.39], [5.151, 1.101, 20.144], [5.648, 9.031, 23.439], [5.998, 1.218, 18.321], [7.394, 2.37, 22.953], [7.164, 7.708, 19.877], [0.516, 8.097, 20.75], [9.15, 5.219, 24.964], [9.197, 9.132, 21.308], [7.399, 4.896, 23.148], [2.254, 4.53, 17.078], [9.579, 2.979, 15.462], [0.188, 8.035, 16.251], [1.67, 2.231, 13.825], [6.543, 8.253, 12.407], [6.318, 1.198, 14.116], [0.652, 9.087, 17.286], [3.82, 1.026, 14.224], [3.004, 1.978, 18.979], [5.345, 1.807, 16.172], [6.369, 3.163, 14.919], [5.022, 3.656, 13.823], [8.562, 10.071, 17.291], [8.192, 9.105, 16.138], [1.144, 3.741, 17.695], [1.667, 2.339, 18.189], [7.615, 3.658, 13.701], [9.018, 7.586, 15.467], [3.762, 3.274, 19.202], [5.689, 3.748, 21.302], [5.006, 9.891, 15.584], [5.152, 0.783, 14.989], [7.763, 4.941, 19.635], [5.835, 9.66, 18.296], [5.81, 4.389, 16.309], [7.792, 0.85, 17.199], [0.613, 8.556, 18.706], [8.455, 6.237, 16.413]]}, "structure_after_r2SCAN": {"cell_angstrom": [10.5, 10.5, 30.0], "elements": "Si O O Si Si O O O O Si O O O Si O Si O Si O O O O Si O Si Si Si Si O O Si O O O Si Si Si Si O O O O Si O O O Si O O O O O O O O Si O O O O O O O O O Si O Si O Si O Si O O O Hf O O Hf O Hf Hf Hf O O Hf Hf O Hf O O O Hf O Hf O O O O O Hf Hf O O Hf O Hf O O O O O O Hf Hf O O Hf O O O O O Hf O Hf O O O Hf O Hf O O O Hf Hf O O Hf O O O O P O O O O P O P O Ti O P O P O O Ti O O O P O O O O O O", "tags": "011110101110101011011100011100110011010010000101001111111101111000100001212211212121211222211211112122212211112111122122121122222212211212112121111111111111111111111111111", "positions_angstrom": [[6.169, 8.598, 8.416], [7.858, 1.94, 11.687], [9.982, 3.232, 9.552], [8.032, 0.437, 11.135], [7.728, 3.495, 12.082], [3.147, 6.063, 6.657], [4.424, 5.77, 12.674], [7.966, 6.501, 5.914], [5.508, 8.159, 9.841], [8.222, 8.231, 12.251], [8.73, 9.144, 18.587], [3.481, 0.656, 8.077], [8.866, 4.455, 11.516], [1.668, 5.991, 7.347], [8.908, 7.51, 13.541], [1.436, 3.488, 6.048], [2.018, 9.92, 13.094], [2.643, 0.919, 13.153], [7.749, 8.847, 8.608], [10.368, 3.803, 14.394], [4.938, 1.463, 10.035], [1.94, 7.893, 11.189], [9.06, 3.06, 6.394], [9.16, 4.525, 7.038], [2.323, 1.757, 8.265], [10.276, 4.257, 10.781], [4.996, 4.289, 12.41], [1.016, 7.172, 10.077], [2.502, 4.258, 5.035], [5.231, 5.897, 5.257], [8.914, 7.918, 9.312], [6.368, 4.218, 11.586], [0.892, 1.212, 8.786], [1.892, 6.64, 8.827], [5.684, 8.924, 11.28], [1.168, 3.592, 13.378], [6.396, 6.218, 6.401], [2.726, 8.606, 12.412], [6.425, 4.864, 7.338], [9.197, 1.808, 7.427], [8.74, 9.791, 12.072], [5.918, 7.503, 7.257], [6.14, 3.351, 6.761], [2.119, 2.193, 6.712], [5.834, 2.175, 7.831], [2.814, 2.824, 9.366], [3.899, 4.96, 5.684], [4.204, 9.092, 11.916], [10.445, 3.09, 5.453], [4.702, 3.563, 6.012], [2.75, 7.513, 13.603], [2.914, 1.217, 11.595], [0.334, 5.764, 10.563], [0.741, 3.483, 11.834], [3.902, 3.566, 11.507], [3.666, 2.263, 10.631], [2.057, 4.913, 13.581], [8.959, 0.696, 9.804], [7.493, 2.953, 5.879], [3.873, 5.76, 15.227], [8.424, 7.482, 10.806], [10.463, 8.349, 9.627], [9.774, 1.376, 14.909], [9.209, 6.753, 8.245], [0.376, 6.528, 6.427], [5.028, 0.92, 8.495], [6.558, 10.264, 10.889], [9.854, 1.72, 8.91], [5.696, 10.062, 7.995], [9.309, 6.097, 6.797], [1.32, 4.409, 7.408], [3.256, 5.995, 13.793], [7.676, 9.877, 23.092], [10.355, 10.018, 17.028], [2.422, 2.141, 24.857], [5.926, 3.513, 23.382], [8.458, 3.236, 16.054], [2.198, 9.323, 16.815], [4.178, 6.096, 24.485], [4.342, 7.288, 17.246], [2.426, 3.511, 23.384], [5.402, 7.222, 19.313], [9.425, 8.763, 23.385], [2.317, 8.938, 21.327], [5.928, 4.951, 24.908], [7.79, 9.402, 20.396], [0.638, 4.63, 20.777], [7.674, 7.351, 22.9], [0.678, 6.098, 24.485], [0.673, 7.35, 22.9], [9.425, 7.392, 24.858], [5.661, 6.004, 20.959], [4.201, 9.167, 17.273], [5.927, 10.201, 24.907], [4.239, 4.468, 20.685], [6.98, 2.804, 18.496], [9.407, 3.468, 21.275], [2.73, 0.91, 20.118], [2.423, 7.391, 24.86], [0.3, 2.985, 16.642], [2.425, 8.762, 23.386], [7.677, 6.098, 24.484], [4.17, 7.35, 22.901], [6.252, 5.956, 17.915], [0.676, 0.848, 24.482], [0.676, 9.876, 23.094], [4.404, 5.285, 17.022], [5.897, 8.963, 21.236], [3.982, 0.789, 17.909], [9.803, 6.205, 20.966], [0.672, 2.1, 22.898], [0.641, 4.11, 18.787], [4.038, 5.581, 19.082], [7.6, 4.593, 17.54], [7.79, 5.99, 21.066], [9.426, 10.201, 24.908], [4.169, 2.1, 22.899], [7.673, 2.732, 20.474], [0.677, 4.627, 23.095], [2.426, 10.2, 24.909], [2.42, 3.763, 21.28], [5.923, 2.143, 24.853], [1.815, 6.19, 20.524], [4.109, 9.997, 20.858], [2.428, 4.95, 24.91], [4.176, 0.849, 24.483], [9.423, 2.143, 24.854], [4.176, 4.626, 23.094], [5.923, 7.392, 24.856], [9.426, 3.514, 23.382], [7.907, 0.832, 19.918], [7.676, 0.849, 24.481], [4.175, 9.876, 23.095], [3.944, 8.726, 19.332], [5.379, 0.825, 20.063], [5.925, 8.764, 23.384], [6.22, 0.95, 18.251], [7.671, 2.102, 22.898], [7.424, 7.437, 19.835], [0.778, 7.818, 20.686], [9.427, 4.951, 24.908], [9.473, 8.868, 21.255], [7.677, 4.628, 23.092], [2.494, 4.23, 17.033], [9.77, 2.742, 15.404], [0.357, 7.722, 16.195], [1.83, 2.169, 13.782], [6.594, 8.194, 12.413], [6.428, 1.017, 14.028], [0.85, 8.779, 17.208], [3.942, 0.882, 14.158], [3.23, 1.678, 18.925], [5.506, 1.569, 16.114], [6.51, 2.954, 14.875], [5.139, 3.5, 13.832], [8.773, 9.794, 17.233], [8.372, 8.809, 16.107], [1.372, 3.445, 17.634], [1.889, 2.044, 18.137], [7.737, 3.551, 13.692], [9.186, 7.321, 15.378], [3.994, 2.971, 19.149], [5.97, 3.471, 21.242], [5.124, 9.681, 15.464], [5.272, 0.585, 14.91], [8.027, 4.685, 19.554], [6.069, 9.406, 18.171], [5.998, 4.124, 16.288], [8.026, 0.585, 17.123], [0.818, 8.268, 18.636], [8.623, 5.953, 16.282]]}, "notes_on_the_results": {"note": "This is one small cell. Its step scatters from cell to cell by 0.6 to 1.2 V, depending on the layer, so only the mean of many is a prediction. A state's shares are as the DFT code divides it among the atoms, and another division would give other shares. In 32 of the 112 cells in the mean, cutting 3 bonds or fewer would part the two films. The other 80 have a mean shift of −0.44 ± 0.11 V."}, "run_times": ["melt and quench of 2 cells with the learned potential PET-MAD, 64 runs (171 atoms): 2,286 to 6,537 s each on 4 vCPUs (AMD EPYC, Intel Xeon).", "r²SCAN relaxation, 127 runs (171 atoms): 95 to 1,172 s each on 16 vCPUs (AMD EPYC, Intel Xeon).", "HSE06 single point, 3 runs (171 atoms): 509 to 821 s each on 16 vCPUs (AMD EPYC, Intel Xeon)."]}